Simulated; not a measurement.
{"formula": "SiP2O7", "space_group": "P2_1/c", "property": "Seebeck coefficient against doping and temperature", "of": {"carriers": "electrons"}, "method": {"name": "Boltzmann equation at a constant relaxation time, on HSE06's bands with spin–orbit coupling, as our own script fitted them to its levels and r²SCAN's", "program": "The DFT code and BoltzTraP2 26.3.1", "known_error": "In our only tests with gaps over 1 eV in r²SCAN, on three oxides and TiCoSb, whose gaps reach 2.2 eV, it fell short of all 14 measured coefficients, typically by a third."}, "notes": ["BoltzTraP2 interpolated the bands from 91 k-points that symmetry leaves distinct, and misses further points near the edges by about 1 meV.", "Each mass is that of one parabolic band with as many electrons and the same conductivity or Seebeck coefficient.", "The values without an axis are for grains of all orientations side by side. In so low a symmetry the axes are the conductivity's principal ones, which are found anew at each doping and temperature.", "While one sign of carrier conducts, the coefficient depends on how the relaxation time changes with energy, and not on its length. The second set of values has scattering in proportion to the density of states, which in doped crystals missed measurements by more, nearly always falling short, and sometimes had the wrong sign.", "The highest power factor is sought among the dopings of 10¹⁷ to 10²¹ per cm³ that give the coefficient the carriers' own sign, and leave the Fermi level within 0.5 eV of the gap.", "Doping only moves the Fermi level in the static crystal's bands, which is crude at 10²¹ per cm³. Phonon drag and polarons are left out, and whether the crystal can be so doped or so heated isn't calculated.", "The remaining notes are on the crystal's structure and ground state.", "The gap in r²SCAN is typically 20 to 30% too narrow, by our tests."], "caution": "Some of these results are doubtful; see the notes after them.", "structure": {"cell": {"a": 4.729, "b": 12.032, "c": 9.08, "beta": 122.56}, "sites": [["Si", "4e", 0.0681, 0.1494, 0.3467], ["P", "4e", 0.3307, 0.6974, 0.5525], ["P", "4e", 0.5051, 0.5182, 0.804], ["O", "4e", 0.046, 0.7372, 0.5697], ["O", "4e", 0.1805, 0.0361, 0.2621], ["O", "4e", 0.2187, 0.5646, 0.1421], ["O", "4e", 0.2433, 0.6874, 0.3672], ["O", "4e", 0.3516, 0.2363, 0.3359], ["O", "4e", 0.3876, 0.1108, 0.5631], ["O", "4e", 0.4169, 0.5731, 0.6256]], "relaxed_in": "r²SCAN", "starting_structure": "a measured one from the Crystallography Open Database"}, "values": {"net_doping_per_cm3": [1e+18, 1e+19, 1e+20, 1e+21], "seebeck_coefficient_microvolt_per_K": {"300 K": [-411, -220, -74, null], "600 K": [-503, -307, -132, null], "900 K": [-555, -358, -171, null]}, "seebeck_coefficient_with_scattering_by_density_of_states_microvolt_per_K": {"300 K": [-361, -176, -50, null], "600 K": [-454, -260, -97, null], "900 K": [-506, -310, -130, null]}, "seebeck_coefficient_by_axis_microvolt_per_K": {"best conducting": {"300 K": [-412, -220, -72, null], "600 K": [-501, -305, -138, null], "900 K": [-558, -362, -174, null]}, "second": {"300 K": [-410, -219, -78, null], "600 K": [-506, -311, -128, null], "900 K": [-553, -356, -170, null]}, "third": {"300 K": [-412, -220, -73, null], "600 K": [-501, -305, -128, null], "900 K": [-553, -356, -169, null]}}, "conductivity_over_relaxation_time_1e18_per_ohm_m_s": {"300 K": [0.053, 0.52, 5.0, null], "600 K": [0.051, 0.51, 5.0, null], "900 K": [0.05, 0.5, 4.9, null]}, "conductivity_over_relaxation_time_by_axis_1e18_per_ohm_m_s": {"best conducting": {"300 K": [0.054, 0.54, 5.1, null], "600 K": [0.052, 0.52, 5.2, null], "900 K": [0.052, 0.52, 5.2, null]}, "second": {"300 K": [0.053, 0.53, 5.1, null], "600 K": [0.052, 0.52, 5.0, null], "900 K": [0.051, 0.51, 4.9, null]}, "third": {"300 K": [0.051, 0.51, 4.9, null], "600 K": [0.05, 0.5, 4.8, null], "900 K": [0.048, 0.48, 4.7, null]}}, "fermi_level_above_the_conduction_band_bottom_eV": {"300 K": [-0.06, 0.01, 0.14, null], "600 K": [-0.17, -0.05, 0.13, null], "900 K": [-0.31, -0.12, 0.1, null]}, "conductivity_mass_in_electron_masses": {"300 K": [0.54, 0.54, 0.56, null], "600 K": [0.55, 0.55, 0.56, null], "900 K": [0.56, 0.56, 0.57, null]}, "seebeck_mass_in_electron_masses": {"300 K": [0.53, 0.53, 0.55, null], "600 K": [0.54, 0.54, 0.55, null], "900 K": [0.54, 0.54, 0.53, null]}, "highest_power_factor_over_relaxation_time_1e10_W_per_m_K2_s": {"300 K": 3.0, "600 K": 8.8, "900 K": 15}, "doping_at_that_power_factor_per_cm3": {"300 K": 4e+19, "600 K": 1e+20, "900 K": 1e+20}, "seebeck_coefficient_at_that_power_factor_microvolt_per_K": {"300 K": -128, "600 K": -127, "900 K": -148}, "gap_of_these_bands_eV": 8.24}, "ground_state": {"method": "r²SCAN", "program": "dft", "energy_above_hull_meV_per_atom": 0, "magnetic_order": "none"}, "notes_on_the_results": {"notes": ["The bands are r²SCAN's, corrected by a fit to HSE06's own levels at 37 k-points. Near the edges the fit misses a point that is left out of it by about 1 meV, on average.", "The bands have a gap of 8.24 eV, against a gap of 7.00 eV in r²SCAN with spin–orbit coupling.", "Within 0.3 eV of their bottom, the conduction bands have minima at Γ (one valley).", "A null Seebeck coefficient at one doping is where the Fermi level would lie over 0.5 eV beyond the gap, which wasn't calculated."]}, "run_times": {"this_property": ["r²SCAN+SOC single point with band energies, 4 runs (40 atoms, 24 k-points): from 3.6 min (bands at 7 k-points) to 11 min (bands at 69 k-points) on 16 vCPUs (Intel Xeon), summing to 25 min.", "Gaussian-process model of a hybrid's correction to the bands, 3 runs: 2 s each on 4 vCPUs, summing to 6 s.", "HSE06+SOC single point with band energies, 5 runs (40 atoms, 12 k-points, bands at 6 k-points, light settings): 8.0 to 13 min each on 32 vCPUs, summing to 52 min.", "BoltzTraP2, band interpolation and Boltzmann transport (40 atoms, 20 bands, 91 irreducible k-points): 5 s on 4 vCPUs (Intel Xeon).", "BoltzTraP2, band interpolation and search for valleys (40 atoms, 20 bands, 91 irreducible k-points): 2 s on 4 vCPUs (Intel Xeon).", "Together these used 34 vCPU-hours."]}}